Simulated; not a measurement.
{"formula": "C10H6O4", "space_group": "Fdd2", "property": "effective masses", "method": {"name": "r²SCAN+rVV10 without spin–orbit coupling or phonons, as the bare bands' conductivity masses, averaged over each edge's carriers at 300 K", "program": "The DFT code and BoltzTraP2 26.3.1"}, "notes": ["A carrier's mass is the harmonic mean over directions.", "The distance to the next band is the least at one k-point, among the states within 0.1 eV of the edge.", "Coordinates of k are in the reciprocal axes of the conventional cell.", "The remaining notes are on the crystal's structure and ground state.", "In a crystal of molecules, the gap in r²SCAN+rVV10 was typically 35 to 45% narrower than by G₀W₀ in our tests."], "caution": "Some of these results are doubtful; see the notes after them.", "values": {"electron_mass_mₑ": 6.4, "electron_masses_by_direction_mₑ": {"along c": 3.0, "along b": 9.4, "along a": 39}, "electron_density_of_states_mass_mₑ": 6.7, "effective_density_of_conduction_states_at_300_K_per_cm3": 4.4e+20, "conduction_bottom_at": "near k = (0, 0, 0.49)", "distance_to_the_next_conduction_band_eV": 0.0, "hole_mass_mₑ": 7.4, "hole_masses_by_direction_mₑ": {"along c": 4.0, "along b": 7.7, "along a": 37}, "hole_density_of_states_mass_mₑ": 10, "effective_density_of_valence_states_at_300_K_per_cm3": 8.4e+20, "valence_top_at": "Γ", "distance_to_the_next_valence_band_eV": 0.0}, "structure": {"cell": {"a": 14.665, "b": 29.849, "c": 3.541}, "sites": [["C", "16b", 0.0014, 0.0256, 0], ["C", "16b", 0.0357, 0.1782, 0.5906], ["C", "16b", 0.0799, 0.4521, 0.6219], ["C", "16b", 0.0873, 0.1426, 0.4733], ["C", "16b", 0.0891, 0.2167, 0.5269], ["H", "16b", 0.0324, 0.3234, 0.205], ["H", "16b", 0.0757, 0.1069, 0.473], ["H", "16b", 0.0723, 0.2511, 0.5884], ["O", "16b", 0.0692, 0.0451, 0.8772], ["O", "16b", 0.0814, 0.4063, 0.5911]], "relaxed_in": "r²SCAN+rVV10", "starting_structure": "a measured one from the Crystallography Open Database"}, "ground_state": {"method": "r²SCAN+rVV10", "program": "dft", "energy_above_hull_meV_per_atom": 351, "magnetic_order": "none"}, "notes_on_the_results": {"notes": ["A check of the slopes at some points suggests that the interpolation makes the holes about 10% too heavy.", "The remaining notes are on the crystal's structure and ground state.", "Its volume ends 10% smaller and its cell's c ends 6% shorter than in the measured structure from which it began. The calculation leaves out thermal and zero-point expansion."], "on_the_method": {"known_error": "We have no test on crystals of molecules or on bands as narrow as its electrons' and holes', whose masses depend strongly on the functional, and whose real carriers often hop as small polarons."}}, "run_times": {"this_property": ["r²SCAN+rVV10 single point with band energies, 5 runs (40 atoms, 40 k-points): from 16 s (bands at 48 k-points) to 55 s (bands at 320 k-points) on 16 vCPUs (AMD EPYC), summing to 2.7 min.", "BoltzTraP2, band interpolation and Boltzmann transport (40 atoms, 8 bands, 285 irreducible k-points): 5 s on 4 vCPUs (Intel Xeon).", "Together these used 43 vCPU-minutes."]}}